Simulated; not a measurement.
{"formula": "Ca2MgIrO6", "space_group": "P2_1/c", "property": "electronic permittivity and Born charges", "method": {"name": "HSE06 perturbation theory, with the ions held, on the structure from r²SCAN, in its magnetic order and averaged over that order's domains", "program": "dft", "known_error": "In our tests of HSE06 on 15 magnetic insulators, beside four in which it gave no value or didn't finish, the electronic permittivity was typically 6% from the measured one, and no crystal's mean error was much over 10%, except in two compounds of Eu, whose values were 20 and 51% too high, but no tested crystal had a moment on a 4d or 5d metal."}, "notes": ["The indices and the reflectance, at normal incidence, hold well below the gap and above the vibrations, and the polarisability is by Clausius and Mossotti's relation. A single permittivity is a mean over directions, and the single index and the reflectance follow from the mean electronic permittivity. The principal indices are listed lowest first, and the birefringence is their spread.", "Tensors have x along a and y in the plane of a and b, and a Born tensor is that of the atom at its site's listed position, with a row for each direction of the field. An element's sites are numbered in the structure's order.", "The structure's stability wasn't tested in HSE06.", "The remaining notes are on the crystal's structure and ground state.", "The ground state's band edges weren't searched for again with spin–orbit coupling, so its gap with that may be too wide. The ground state's two gaps alone don't show whether spin–orbit coupling has inverted the bands.", "The magnetic orders were compared without spin–orbit coupling, which is strong on Ir, and can change which is lowest.", "r²SCAN can choose the wrong magnetic order, or give one to a crystal that really has none."], "caution": "Some of these results are doubtful; see the notes after them.", "values": {"electronic_permittivity": 5.26, "refractive_index": 2.29, "principal_refractive_indices": [2.254, 2.308, 2.317], "birefringence": 0.063, "reflectance_below_the_gap": 0.154, "electronic_polarisability_Å3_per_formula_unit": 16.1, "electronic_permittivity_tensor": [[5.22, 0, -0.12], [0, 5.37, 0], [-0.12, 0, 5.18]], "born_charges_e": [{"site": "Ca", "mean": 2.44, "tensor": [[2.47, -0.14, -0.23], [-0.23, 2.44, 0.18], [0.13, 0.4, 2.4]]}, {"site": "Mg", "mean": 3.11, "tensor": [[3.03, -0.4, 0.54], [0.4, 3.2, -0.01], [-0.53, 0.13, 3.1]]}, {"site": "Ir", "mean": 6.47, "tensor": [[6.53, -0.29, -0.26], [-0.07, 6.44, -0.08], [-0.04, 0.01, 6.43]]}, {"site": "O1", "mean": -2.41, "tensor": [[-1.94, 0.01, -0.6], [-0.14, -1.68, 0.23], [-0.64, 0.3, -3.61]]}, {"site": "O2", "mean": -2.38, "tensor": [[-3.1, 0.87, 0.34], [0.9, -2.28, -0.33], [0.42, -0.18, -1.76]]}, {"site": "O3", "mean": -2.43, "tensor": [[-2.21, -0.98, 0.35], [-0.95, -3.3, 0.56], [0.38, 0.47, -1.79]]}]}, "structure": {"cell": {"a": 5.384, "b": 5.546, "c": 9.377, "beta": 125.02}, "sites": [["Ca", "4e", 0.2614, 0.0548, 0.7486], ["Mg", "2a", 0, 0, 0], ["Ir", "2d", 0.5, 0, 0.5], ["O", "4e", 0.1688, 0.0263, 0.258], ["O", "4e", 0.2554, 0.6961, 0.0445], ["O", "4e", 0.3565, 0.214, 0.0487]], "relaxed_in": "r²SCAN", "starting_structure": "a calculated one from the Alexandria database"}, "ground_state": {"method": "r²SCAN", "program": "dft", "energy_above_hull_meV_per_atom": 0, "magnetic_order": "antiferromagnetic"}, "notes_on_the_results": {"notes": ["Where the gap without exact exchange is narrow or closed, as it is here, HSE06's electronic permittivity can be far off.", "Spin–orbit coupling may invert the bands, and these values, which leave it out, could then be far off.", "The remaining notes are on the crystal's structure and ground state.", "Without a U, the gap in r²SCAN of a compound with moments on an open d shell can be several times too narrow."]}, "run_times": {"this_property": ["HSE06 single point (40 atoms, 16 k-points, spin-polarised): 79 s on 16 vCPUs (Intel Xeon).", "HSE06 DFPT permittivity and Born charges with their ground state (40 atoms, 16 k-points, further k-points of its own for the field's response, spin-polarised): 35 min on 32 vCPUs (Intel Xeon).", "Together these used 19 vCPU-hours."]}}